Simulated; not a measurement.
{"material": "amorphous As₃₀Te₅₆Se₁₄", "nominal_atomic_percent": {"As": 30.0, "Se": 14.0, "Te": 56.0}, "how_its_cells_were_made": "A learned potential (a NEP) cooled 6 melts of about 100 atoms (starting temperature 1200 K) at 0.7 K/ps, under 0.3 GPa, and another, PET-MAD, annealed them. VASP, in r²SCAN+rVV10 without spin, then relaxed each glass's atoms and volume at 0 K. The melts were cooled under a load, which was chosen to bring six trial glasses near their measured densities. So fast a quench leaves more disorder than a real glass has, and the composition may really crystallise or unmix.", "cell": "Number 2 of 6. One cell's values scatter about the glass's.", "atoms_in_the_cell": {"As": 30, "Se": 14, "Te": 56}, "structure": {"method": "A learned potential's quench, last relaxed in r²SCAN+rVV10 by our DFT code.", "cubic_cell_side_angstrom": 14.841, "positions_angstrom": {"As": [[12.49, 12.07, 10.12], [14.43, 11.29, 1.64], [12.17, 9.2, 12.81], [7.32, 5.5, 13.2], [0.72, 6.5, 11.98], [7.1, 11.65, 3.43], [9.48, 5.11, 1.42], [3.61, 2.49, 4.81], [9.22, 10.57, 0.64], [5.96, 0.91, 7.64], [0.62, 5.6, 14.31], [12.27, 13.63, 3.68], [3.71, 14.38, 10.41], [9.31, 4.97, 7.13], [10.07, 1.31, 11.11], [6.6, 2.62, 10.94], [10.19, 12.72, 14.65], [14.05, 8.8, 4.39], [5.24, 0.86, 2.01], [13.16, 3.71, 10.43], [14.28, 7.59, 6.57], [13.85, 12.4, 5.2], [5.72, 14.61, 4.21], [1.4, 4.2, 11.42], [7.56, 6.74, 4.34], [3.18, 2.27, 2.36], [1.45, 13.29, 10.24], [13.43, 3.3, 1.28], [8.21, 1.88, 12.65], [1.89, 2.43, 8.01]], "Se": [[13.2, 4.87, 14.27], [7.48, 4.93, 10.84], [13.15, 13.33, 1.46], [11.17, 6.53, 7.34], [3.64, 0.1, 5.35], [12.25, 7.42, 3.51], [7.78, 1.94, 8.88], [12.43, 10.43, 5.03], [9.65, 5.47, 13.88], [1.37, 2.85, 5.66], [9.03, 4.82, 4.74], [9.32, 10.73, 3.04], [13.14, 1.02, 4.12], [8.18, 7.06, 2.04]], "Te": [[13.54, 0.12, 7.84], [13.5, 4.01, 7.86], [1.34, 9.49, 13.19], [3.88, 4.8, 11.96], [10.97, 13.49, 7.1], [10.79, 1.93, 4.58], [10.54, 3.9, 10.53], [5.37, 4.83, 1.34], [1.09, 11.93, 3.71], [11.4, 9.03, 0.45], [7.49, 8.13, 13.01], [8.56, 11.8, 6.28], [11.8, 0.84, 13.07], [4.33, 7.02, 10.33], [0.45, 9.63, 7.93], [4.79, 8.73, 12.64], [8.68, 12.28, 12.49], [6.66, 12.04, 8.27], [4.07, 12.15, 7.06], [4.02, 13.46, 1.35], [5.41, 8.84, 7.49], [5.19, 6.13, 7.23], [7.59, 3.23, 1.49], [12.57, 11.76, 12.72], [13.17, 6.45, 11.06], [2.64, 0.82, 12.43], [4.64, 9.21, 1.25], [4.83, 12.22, 11.48], [10.04, 12.98, 9.77], [6.76, 14.48, 12.87], [9.66, 8.61, 6.74], [4.43, 2.96, 8.3], [0.48, 7.96, 0.75], [1.44, 4.95, 8.82], [0.28, 1.75, 14.83], [13.04, 5.22, 4.47], [1.81, 6.64, 5.92], [7.03, 1.73, 5.38], [2.76, 9.42, 6.21], [4.81, 1.88, 13.76], [8.0, 8.16, 8.83], [2.49, 10.83, 10.57], [5.53, 9.5, 3.91], [6.36, 11.94, 0.82], [1.29, 0.4, 2.18], [1.38, 13.59, 7.66], [10.7, 1.53, 0.71], [8.71, 14.4, 1.2], [10.78, 2.72, 7.36], [2.84, 7.26, 2.28], [10.07, 8.87, 11.04], [1.31, 11.93, 14.58], [5.09, 5.55, 4.07], [0.32, 4.6, 2.81], [13.77, 0.8, 10.45], [12.22, 9.59, 9.34]]}}, "density": {"method": "The volume that VASP's r²SCAN+rVV10 gave after the learned potential's quench.", "known_error": "It was about 4% under the measured density in 32 chalcogenide glasses and films.", "g_per_cm3": 5.33}, "thermal_conductivity": {"method": "Calculated by the harmonic theory of Allen and Feldman, in r²SCAN+rVV10 without spin, by our plane-wave PAW DFT code. That relaxed the cell's atoms again at its volume, to 0.003 eV/Å, and found its force constants by perturbation theory, at 300 eV and Γ. They were interpolated to 4×4×4 wavevectors. The long-ranged forces of the Born charges are left out in this cell, where the filled and empty levels at that k-point, which may be a defect's, lie within 0.5 eV, and the levels there are smeared by 0.05 eV. A mode's diffusivity sums its couplings to the others by the heat flux, and we gave that sum's delta function a Gaussian's standard deviation of 0.29 meV, which is four spacings of the lower half of the modes. The modes have Bose–Einstein statistics, and the structure is frozen at every temperature. Anharmonicity, the long free paths of sound waves, any electrons' heat and a film's interfaces are left out.", "known_error": "It usually reads low, and it failed its check on changes. For about 35 chalcogenide glasses and films at room temperature, it gave a median of about 0.75 of the measured value, and 0.6 to 1.15 for eight in ten. Most bulk selenides read about 0.7, as did Ge₂Sb₂Te₅, the best-measured film, while one laboratory's films and two Te-rich glasses mostly read high. It followed the changes among bulk Ge–Ga–Se glasses, but among like tellurides it did worse than assuming none. Other temperatures are unchecked, and many such glasses soften or crystallise below 600 K.", "cautions": ["Some of these results are doubtful; see the notes after them."], "at_300_k_w_per_m_k": 0.148, "along_x_y_and_z_at_300_k_w_per_m_k": [0.138, 0.139, 0.168], "by_temperature_w_per_m_k": {"100 K": 0.141, "150 K": 0.145, "200 K": 0.147, "250 K": 0.148, "300 K": 0.148, "400 K": 0.149, "500 K": 0.149, "600 K": 0.149}, "notes_on_the_results": {"cautions": ["In this cell, some interpolated modes away from Γ are imaginary, and are left out."]}}, "run_times": ["r²SCAN+rVV10 relaxation, perturbation theory and Allen–Feldman sums in our DFT code (100 atoms): 3,273 s on 16 vCPUs (AMD EPYC)."]}